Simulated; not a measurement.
{"material": "amorphous Sc₀.₇Si₀.₃O₁.₆₅ on InGaAs₂", "family": "amorphous insulators on silicon, germanium and other cubic channels", "design": {"channel": "InGaAs2", "host": "Sc", "guest": "Si", "share": 0.3, "nitrogen": 0}, "what": "one cell of amorphous Sc₀.₇Si₀.₃O₁.₆₅", "formula": "Sc28O66Si12", "method": "Quenched from the melt with the learned potential PET-MAD, which also gave the vibrations, and relaxed with its cell in r²SCAN (our DFT code). The gap with vibrations is from one snapshot, so its difference from the gap at rest is noisy. A gap is at Γ. It passes over one filled level for every 20 anions, and up to as many empty ones that are spread over fewer than ten atoms. Our DFT code is version 0.2.0, and VASP is version 6.6.1, in our patched build r10. PET-MAD gives forces in two ways, as the gradient of its energy and by a quicker direct prediction, which needn't agree with it. This cell was quenched with the gradient, and the glasses in the method's own check against measurements with the direct forces. The optical permittivity is from r²SCAN in VASP.", "check_against_measurements": {"summary": "This method failed its check, against internal photoemission from one group on 12 channels and photoemission from seven groups on silicon. Between channels, a change in the insulator's conduction edge over the channel's valence edge was 0.68 eV off (root mean square), where 0.5 was allowed and predicting no change gives 0.70. A change of insulator was 0.69 eV off for electrons, against 0.64, and 0.87 for holes, against 0.92. Without silica, both were about twice as far off as predicting no change. Against internal photoemission, the conduction edges of insulators other than silica lay 0.5 eV too low on silicon, on average, and 0.5 eV too high on germanium. Barriers for holes were 0.7 eV too high on average, and Al₂O₃'s and HfO₂'s on silicon 0.9 to 2.3 eV too high. Nine of the alloy channels weren't compared, SiGe among them. The channel's gap, which the barrier for electrons subtracts, is unchecked, as are the density, the permittivity and the bonds.", "properties": {}}, "caveats": ["By our own rule, a cell is partly crystallised if its cations' strongest Bragg peak is over half a perfect crystal's. Glassy ones have 0.15 to 0.4 of it, and some lie between.", "The hybrid's gaps of these glasses can miss those of real films by about 2 eV either way. Silica's is 9.9 eV against a measured 8.9 (Afanas'ev and Stesmans, 2000)."], "quench_ps": 13.8, "partly_crystallised": false, "density_g_cm3": 2.948, "optical_permittivity_zz": 3.109, "gap_ev": {"r2scan": 4.629, "hse06": 5.915, "dielectric_dependent_pbe0": 7.403, "dielectric_dependent_pbe0_with_vibrations": 7.048}, "cations": {"Sc": {"anions_around": 5.607, "median_bond_angstrom": 2.086}, "Si": {"anions_around": 4.0, "median_bond_angstrom": 1.632}}, "largest_force_left_ev_angstrom": 0.064, "structure_from_learned_potential": {"lattice_angstrom": [[11.417, 0.0, 0.0], [0.0, 11.417, 0.0], [0.0, 0.0, 11.417]], "sites_fractional": [["Si", 0.1541, 0.4248, 0.4215], ["Sc", 0.1041, 0.1964, 0.5218], ["Sc", 0.6498, 0.9514, 0.5468], ["Si", 0.5724, 0.215, 0.01], ["O", 0.449, 0.6815, 0.3832], ["Si", 0.2573, 0.3338, 0.7266], ["Si", 0.8854, 0.1218, 0.2188], ["Sc", 0.9941, 0.5567, 0.0365], ["O", 0.9257, 0.0412, 0.3302], ["O", 0.373, 0.0742, 0.2791], ["O", 0.9161, 0.4517, 0.6514], ["Si", 0.3034, 0.0372, 0.3955], ["O", 0.5189, 0.6981, 0.6494], ["Si", 0.6577, 0.6657, 0.654], ["O", 0.1552, 0.8638, 0.978], ["O", 0.3457, 0.9982, 0.8352], ["O", 0.9326, 0.9619, 0.9509], ["O", 0.2973, 0.8468, 0.6649], ["O", 0.1141, 0.5132, 0.5326], ["Sc", 0.8543, 0.5207, 0.7973], ["O", 0.9103, 0.5667, 0.4329], ["Sc", 0.8683, 0.1097, 0.6964], ["O", 0.7011, 0.8352, 0.0017], ["O", 0.9487, 0.4084, 0.9394], ["O", 0.8321, 0.2403, 0.2786], ["Si", 0.4203, 0.7795, 0.1011], ["Sc", 0.9332, 0.6779, 0.2718], ["Sc", 0.1508, 0.7721, 0.1346], ["O", 0.3108, 0.8973, 0.4175], ["Sc", 0.7879, 0.1777, 0.456], ["Sc", 0.605, 0.6774, 0.3224], ["O", 0.1258, 0.2989, 0.6823], ["O", 0.9253, 0.5166, 0.1986], ["O", 0.9006, 0.2044, 0.8356], ["O", 0.4918, 0.9475, 0.5975], ["O", 0.3196, 0.7344, 0.1898], ["Sc", 0.4197, 0.7992, 0.5239], ["O", 0.362, 0.1167, 0.5003], ["O", 0.3366, 0.2134, 0.7121], ["Sc", 0.3159, 0.1559, 0.9025], ["Sc", 0.167, 0.7108, 0.6348], ["O", 0.1, 0.8427, 0.7642], ["O", 0.6369, 0.3407, 0.0376], ["O", 0.6749, 0.5128, 0.3377], ["Sc", 0.2893, 0.5549, 0.9272], ["Sc", 0.9959, 0.8047, 0.9198], ["O", 0.6399, 0.8252, 0.4083], ["Sc", 0.7616, 0.9148, 0.3074], ["O", 0.4516, 0.5261, 0.853], ["O", 0.2917, 0.089, 0.0659], ["Sc", 0.2788, 0.8376, 0.849], ["O", 0.7326, 0.785, 0.621], ["O", 0.9832, 0.6631, 0.6285], ["O", 0.3354, 0.4214, 0.6467], ["O", 0.1644, 0.5928, 0.0385], ["Si", 0.6545, 0.4505, 0.4648], ["Sc", 0.0525, 0.2901, 0.8504], ["O", 0.6992, 0.6131, 0.7774], ["O", 0.7023, 0.5964, 0.0222], ["O", 0.6721, 0.5618, 0.5557], ["O", 0.9285, 0.9447, 0.6634], ["O", 0.0812, 0.8536, 0.5374], ["O", 0.1372, 0.1574, 0.9131], ["Sc", 0.6114, 0.4895, 0.9183], ["O", 0.4662, 0.239, 0.9228], ["Sc", 0.0943, 0.0395, 0.0417], ["Sc", 0.3952, 0.5802, 0.69], ["O", 0.2204, 0.5027, 0.3272], ["O", 0.253, 0.6443, 0.781], ["O", 0.7334, 0.3972, 0.8376], ["O", 0.5465, 0.7171, 0.139], ["O", 0.1635, 0.072, 0.3996], ["Sc", 0.0652, 0.922, 0.3527], ["O", 0.1115, 0.9394, 0.1893], ["Sc", 0.8972, 0.7954, 0.5564], ["Sc", 0.3431, 0.0211, 0.6608], ["O", 0.8966, 0.8231, 0.3847], ["Sc", 0.3975, 0.2895, 0.5337], ["O", 0.2993, 0.658, 0.5402], ["Sc", 0.771, 0.9916, 0.0001], ["O", 0.3774, 0.7402, 0.9708], ["O", 0.9475, 0.6409, 0.8844], ["O", 0.7534, 0.7396, 0.2098], ["Sc", 0.8733, 0.4118, 0.3283], ["O", 0.4422, 0.919, 0.1153], ["O", 0.9369, 0.1723, 0.5517], ["Si", 0.073, 0.9345, 0.6569], ["O", 0.2342, 0.3817, 0.8596], ["O", 0.9797, 0.7302, 0.0999], ["O", 0.1459, 0.0534, 0.6465], ["O", 0.5203, 0.1348, 0.1175], ["Si", 0.6852, 0.7215, 0.0818], ["O", 0.6932, 0.043, 0.4017], ["O", 0.2378, 0.3164, 0.4646], ["Sc", 0.276, 0.6624, 0.352], ["O", 0.1055, 0.735, 0.3092], ["O", 0.7209, 0.1, 0.6181], ["Sc", 0.8018, 0.2942, 0.9519], ["O", 0.9704, 0.1511, 0.1111], ["O", 0.7596, 0.3539, 0.4696], ["O", 0.6874, 0.1424, 0.9555], ["Si", 0.4048, 0.0544, 0.1436], ["O", 0.0334, 0.3521, 0.3953], ["O", 0.5318, 0.3839, 0.4892], ["Si", 0.9743, 0.5371, 0.5576], ["O", 0.7811, 0.0316, 0.1675]]}, "structure_after_r2scan": {"lattice_angstrom": [[11.478, -0.056, 0.129], [-0.056, 11.162, -0.073], [0.129, -0.073, 11.662]], "sites_fractional": [["Si", 0.1527, 0.4303, 0.4238], ["Sc", 0.1111, 0.1899, 0.5302], ["Sc", 0.651, 0.9511, 0.5437], ["Si", 0.5687, 0.2204, 0.01], ["O", 0.4471, 0.6812, 0.38], ["Si", 0.2565, 0.3298, 0.7299], ["Si", 0.8891, 0.1278, 0.2187], ["Sc", 0.9911, 0.5515, 0.0373], ["O", 0.925, 0.049, 0.3302], ["O", 0.3674, 0.071, 0.2781], ["O", 0.9159, 0.4365, 0.6485], ["Si", 0.3019, 0.0314, 0.3952], ["O", 0.5216, 0.6985, 0.6466], ["Si", 0.6594, 0.6686, 0.6546], ["O", 0.1569, 0.8609, 0.9772], ["O", 0.3462, 0.9954, 0.8326], ["O", 0.9396, 0.9625, 0.959], ["O", 0.2977, 0.8421, 0.6647], ["O", 0.1132, 0.5203, 0.5366], ["Sc", 0.8573, 0.5306, 0.7867], ["O", 0.9102, 0.5807, 0.4461], ["Sc", 0.8701, 0.1057, 0.6917], ["O", 0.7022, 0.8421, 0.0027], ["O", 0.9482, 0.4012, 0.9422], ["O", 0.834, 0.2474, 0.2784], ["Si", 0.4196, 0.7812, 0.0983], ["Sc", 0.9318, 0.6842, 0.265], ["Sc", 0.152, 0.7685, 0.1309], ["O", 0.3106, 0.8884, 0.4164], ["Sc", 0.7997, 0.1756, 0.4539], ["Sc", 0.6013, 0.6785, 0.3158], ["O", 0.1262, 0.2947, 0.6878], ["O", 0.9232, 0.518, 0.2021], ["O", 0.8962, 0.1949, 0.8367], ["O", 0.4912, 0.9498, 0.5922], ["O", 0.3195, 0.7368, 0.1886], ["Sc", 0.4224, 0.7955, 0.5234], ["O", 0.3555, 0.1146, 0.499], ["O", 0.3353, 0.2087, 0.713], ["Sc", 0.3161, 0.1546, 0.9028], ["Sc", 0.1671, 0.6985, 0.6374], ["O", 0.1, 0.8376, 0.7639], ["O", 0.632, 0.3514, 0.0285], ["O", 0.6785, 0.5193, 0.3488], ["Sc", 0.2907, 0.5528, 0.9271], ["Sc", 0.9993, 0.804, 0.9204], ["O", 0.6378, 0.8244, 0.4057], ["Sc", 0.7612, 0.9181, 0.3063], ["O", 0.453, 0.5276, 0.848], ["O", 0.2906, 0.0936, 0.0666], ["Sc", 0.2778, 0.8337, 0.8471], ["O", 0.7339, 0.7875, 0.613], ["O", 0.9726, 0.654, 0.6469], ["O", 0.3321, 0.419, 0.648], ["O", 0.1618, 0.5903, 0.0356], ["Si", 0.6558, 0.4511, 0.4705], ["Sc", 0.0491, 0.2816, 0.853], ["O", 0.7005, 0.6261, 0.7787], ["O", 0.7051, 0.6, 0.0202], ["O", 0.6795, 0.5536, 0.5693], ["O", 0.9279, 0.9353, 0.6614], ["O", 0.0808, 0.8373, 0.5387], ["O", 0.1383, 0.1516, 0.9121], ["Sc", 0.6137, 0.4999, 0.9102], ["O", 0.4676, 0.2355, 0.9204], ["Sc", 0.0965, 0.0393, 0.044], ["Sc", 0.3974, 0.5788, 0.691], ["O", 0.2201, 0.5096, 0.3316], ["O", 0.2542, 0.6404, 0.783], ["O", 0.7375, 0.4055, 0.832], ["O", 0.5449, 0.7197, 0.1349], ["O", 0.1629, 0.066, 0.4018], ["Sc", 0.0613, 0.9224, 0.3483], ["O", 0.1113, 0.9395, 0.1889], ["Sc", 0.8989, 0.7777, 0.5464], ["Sc", 0.3423, 0.0186, 0.661], ["O", 0.8947, 0.8272, 0.3814], ["Sc", 0.3933, 0.2917, 0.5306], ["O", 0.303, 0.6531, 0.5428], ["Sc", 0.778, 0.9984, 0.0028], ["O", 0.3757, 0.7381, 0.9722], ["O", 0.9479, 0.6367, 0.8901], ["O", 0.7502, 0.7449, 0.2057], ["Sc", 0.8728, 0.4177, 0.3332], ["O", 0.4421, 0.9242, 0.1098], ["O", 0.9446, 0.1682, 0.551], ["Si", 0.0705, 0.9237, 0.6553], ["O", 0.2361, 0.3782, 0.8611], ["O", 0.98, 0.7302, 0.0999], ["O", 0.1454, 0.0453, 0.6441], ["O", 0.5127, 0.1496, 0.1213], ["Si", 0.6847, 0.7267, 0.0807], ["O", 0.6947, 0.0464, 0.4022], ["O", 0.2337, 0.3196, 0.466], ["Sc", 0.275, 0.6751, 0.3532], ["O", 0.1024, 0.7366, 0.3029], ["O", 0.7274, 0.0985, 0.6134], ["Sc", 0.7966, 0.2994, 0.9444], ["O", 0.9786, 0.1552, 0.1158], ["O", 0.7586, 0.352, 0.4696], ["O", 0.6845, 0.1443, 0.9622], ["Si", 0.4008, 0.0603, 0.1434], ["O", 0.0292, 0.3638, 0.3982], ["O", 0.5297, 0.3877, 0.4914], ["Si", 0.9715, 0.5319, 0.5627], ["O", 0.7858, 0.0352, 0.1686]]}, "run_times": ["r²SCAN and HSE06 on the channel's crystal in our DFT code (8 atoms): 279 s on 16 vCPUs (AMD EPYC).", "melt and quench of the insulator on the channel with PET-MAD, 10 runs (251 atoms): 614 to 1,369 s each on 16 vCPUs (AMD EPYC, Intel Xeon).", "r²SCAN relaxation of the stack in our DFT code, 10 runs (251 atoms): 253 to 1,105 s each on 16 vCPUs (AMD EPYC, Intel Xeon).", "melt, quench and vibrations of the glass with PET-MAD, on its energy's gradient, 6 runs (106 atoms): 4,862 to 5,026 s each on 4 vCPUs (AMD EPYC).", "r²SCAN relaxation of the glass in our DFT code, 6 runs (106 atoms): 108 to 220 s each on 16 vCPUs (AMD EPYC, Intel Xeon).", "levels of the glass in our DFT code, once with HSE06 and twice with dielectric-dependent PBE0, 6 runs (106 atoms): 182 to 493 s each on 16 vCPUs (AMD EPYC, Intel Xeon)."]}